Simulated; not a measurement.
{"formula": "InAlP2", "space_group": "P-4m2", "property": "a dopant's or impurity's charge states, levels and formation energy", "of": {"defect": "Be on Al's site"}, "series": ["Guests on Al's site in InAlP2 (P-4m2)", "Be on Al's site in different crystals"], "results": {"r²SCAN": {"method": {"name": "r²SCAN supercell at one k-point, searched from several starting structures in PBEsol, corrected for its size, and set against HSE06's band edges, with the energies of the states that are stable or nearly so from a larger supercell of 96 atoms", "program": "VASP 6.6.1 for the supercells and the alignment of the band edges, and our DFT code for the host's permittivities, gap in HSE06 and competing phases, with our own scripts for the search, the relaxations and the size correction", "known_error": "As it's run here, 23 levels of single acceptors were 0.20 eV from measured ones on average, or 48% of their mean depth, and mostly too deep. It gave no value for 1 more, which may be the harder ones. The tests of the method as it's run here weren't blind: the calculation, and our rules for which values count, were refined after results on those cases had been seen, though nothing was fitted to them. With earlier builds and no larger supercell, a blind test missed our pass mark on 15 acceptors, whose depths were 0.20 eV from measured ones on average (75% of the mean depth), and mostly too large. Formation energies were checked only for 8 interstitial 3d metals in Si, and were 0.43 eV (16%) from measured ones on average, and mostly too low.", "formation_energies": "They are VASP's, all lowered by 0.01 eV, which is our DFT code's difference from it on single points at a charge of −1, each with its own elements. That is because VASP's PAW files here are lighter."}, "values": {"host_band_gap_in_HSE06_eV": 2.27, "stable_charges": [0, -1], "transition_levels": [{"charges": "0/-1", "above_valence_band_eV": 0.1, "below_conduction_band_eV": 2.17, "kind": "probably a shallow acceptor"}], "formation_energy_with_fermi_level_at_valence_band_top_eV": {"+1": 1.75, "0": 1.25, "-1": 1.34}, "formation_energy_with_fermi_level_in_mid_gap_eV": 0.21, "growth_for_these_energies": {"favours_the_defect": "most", "chemical_potentials_from_elements_at_0_K_eV": {"Be": -0.23, "Al": -1.01}, "in_equilibrium_with": ["the phases into which the crystal would decompose, in its place", "solid Be₃P₂ (structure by analogy)", "solid BeP₂ from the Materials Project", "solid AlP from the Materials Project"]}, "unpaired_electrons": {"0": 1, "-1": 0}}, "bader_charges": {"method": "Bader's partition of r²SCAN's density in our DFT code, on VASP's structures and spins, in units of e. They are usually much smaller than formal charges.", "by_the_cell's_charge": {"0": {"guest": 1.61, "atom_that_it_replaces": 2.2, "nearest_neighbours": [{"element": "P", "count": 4, "mean_charge": -1.46, "in_the_perfect_crystal": -1.59}]}, "−1": {"guest": 1.62, "atom_that_it_replaces": 2.2, "nearest_neighbours": [{"element": "P", "count": 4, "mean_charge": -1.51, "in_the_perfect_crystal": -1.59}]}}}, "second_code": {"method": "Our DFT code repeated the stable states in r²SCAN as single points on VASP's structures and spins, with its own PAW files and its own energies of the elements. It then searched each for a lower electronic state, with the spin free and the atoms held. The structures, the band edges, any change in a larger supercell and any hydrogen-like estimate are taken from the first calculation, so those aren't checked.", "levels_above_valence_band": {"(0/−1)": {"VASP_eV": 0.1, "dft_eV": 0.09, "difference_as_percent_of_the_gap": -0.2}}, "formation_energy_from_the_elements_in_mid_gap": {"VASP_eV": 1.0, "dft_eV": 0.99, "difference_as_percent": -0.9}, "search_by_charge": {"0": "It found no state more than 0.05 eV lower.", "−1": "It found no state more than 0.05 eV lower."}}}, "HSE06": {"method": {"name": "HSE06 supercell at one k-point, with the atoms relaxed from where r²SCAN left them after a search in PBEsol, and corrected for its size, with r²SCAN's changes of energy in a larger supercell of 96 atoms", "program": "Our DFT code, after the semilocal runs in VASP 6.6.1, with our own scripts for the search, the relaxations and the size correction", "known_error": "As it's run here, 22 levels of single acceptors were 0.12 eV from measured ones on average, or 29% of their mean depth. It gave no value for 2 more, which may be the harder ones. The tests of the method as it's run here weren't blind: the calculation, and our rules for which values count, were refined after results on those cases had been seen, though nothing was fitted to them."}, "values": {"host_band_gap_eV": 2.27, "stable_charges": [0, -1], "transition_levels": [{"charges": "0/-1", "above_valence_band_eV": 0.2, "below_conduction_band_eV": 2.07, "doubt": "Its hole may be widely spread, which in so small a cell makes it too deep"}]}}, "DD-RSH-CAM": {"method": {"name": "DD-RSH-CAM supercell at one k-point, with the atoms relaxed from where r²SCAN left them after a search in PBEsol, and corrected for its size, with r²SCAN's changes of energy in a larger supercell of 96 atoms", "program": "Our DFT code, after the semilocal runs in VASP 6.6.1, with our own scripts for the search, the relaxations and the size correction", "known_error": "As it's run here, 20 levels of single acceptors were 0.53 eV from measured ones on average, or 122% of their mean depth, and mostly too deep. We count that as a miss. It gave no value for 4 more, which may be the harder ones. The tests of the method as it's run here weren't blind: the calculation, and our rules for which values count, were refined after results on those cases had been seen, though nothing was fitted to them."}, "values": {"stable_charges": null, "transition_levels": null}}}, "agreement": "The functionals r²SCAN and HSE06 agree that this defect can turn negative (an acceptor level), and that it is stable at a charge of 0 and −1. A level counts here however deep it is, and needn't dope the crystal. The defect has no settled list of charges in DD-RSH-CAM. The one level that can be compared is (0/−1): r²SCAN and HSE06 put it 4% and 9% of the way up their gaps, and differ by 5% of the gap. Levels that aren't settled in DD-RSH-CAM are left out of this comparison, and may differ more. These results aren't independent: the hybrids start from r²SCAN's structures and spins, or from each other's, and try no other charge, and r²SCAN takes HSE06's band edges.", "formation_energy_from_the_elements_in_mid_gap": {"about": "The guest comes from its element at 0 K, and any atom that it replaces returns to its own, so no compound limits their chemical potentials. The Fermi level is in the middle of HSE06's gap, and each method has its own lowest charge there. The elements have r²SCAN's structures and magnetic orders in each method, but for weak moments and moves worth under 0.05 eV, and any change that r²SCAN found in a larger supercell is added in each. Unless it's noted otherwise, the r²SCAN and rev-vdW-DF2 values are VASP's, shifted by our DFT code's difference from it on single points in r²SCAN. The HSE06 value comes from the same code and supercells as its levels, with no dispersion forces. The rev-vdW-DF2 value comes from single points in VASP on r²SCAN's structures and spins, at each charge within 0.5 eV of the lowest in r²SCAN. HSE06's and rev-vdW-DF2's formation energies haven't been checked against measurements.", "r²SCAN": {"program": "VASP, shifted towards our DFT code", "charge": -1, "energy_eV": 0.99}, "HSE06": {"program": "our DFT code", "charge": -1, "energy_eV": 0.99, "by_charge_with_fermi_level_at_valence_band_top_eV": {"0": 1.93, "−1": 2.13}}, "rev-vdW-DF2": {"program": "VASP, shifted towards our DFT code", "charge": -1, "energy_eV": 0.73}, "agreement": {"on_the_sign": "they agree", "spread_eV": 0.26, "spread_as_percent_of_the_mean_size": 29}}, "explaining_quantities": {"about": "These are for the first supercell, and the charges that came out stable, except those whose energy is only an estimate. Each functional relaxes from the last one's structure, and stops once it's predicted to gain under 8 meV more (16 in r²SCAN, after its first step), so distances may be a few hundredths of an Å off its own minimum, or still the last one's. One k-point can split bonds that should be equal, by as much as 6% for a soft centre in a narrow gap, and so a splitting of that size doesn't show a real distortion. A guest's move off its site may be false too. Orbitals are Kohn–Sham ones at the supercell's one k-point, which misses the band edges, and count from that functional's own valence-band top with no correction for the cell's charge, so they aren't transition levels. The nearest atoms needn't all be bonded.", "host_band_edges_on_r²SCAN's_structure_with_the_mean_potentials_aligned": {"r²SCAN": {"valence_band_top_eV": 0.0, "conduction_band_bottom_eV": 1.92}, "HSE06": {"valence_band_top_eV": -0.27, "conduction_band_bottom_eV": 2.0}}, "host_static_permittivity_in_r²SCAN_principal_values": [10.9, 10.9, 11.0], "r²SCAN": {"moments_and_shares": "within VASP's atomic spheres", "nearest_atoms_of_the_replaced_atom_Å": {"P": [2.39, 2.39, 2.39, 2.39]}, "by_charge": {"0": {"nearest_atoms_Å": {"P": [2.23, 2.23, 2.25, 2.25]}, "guest_off_its_site_Å": 0.01, "largest_move_of_a_host_atom_Å": 0.16, "the_cell's_moment_μB": 1, "moment_on_the_guest_μB": 0.0, "highest_filled_orbital": {"eV": -0.31, "percent_on_the_guest": 0}, "lowest_empty_orbital": {"eV": -0.19, "percent_on_the_guest": 1}}, "-1": {"no_atom_moved_in_this_functional": true, "nearest_atoms_Å": {"P": [2.23, 2.23, 2.24, 2.24]}, "guest_off_its_site_Å": 0.01, "largest_move_of_a_host_atom_Å": 0.16, "the_cell's_moment_μB": 0, "highest_filled_orbital": {"eV": -0.24, "percent_on_the_guest": 1}, "lowest_empty_orbital": {"eV": 2.22, "percent_on_the_guest": 2}}}}, "HSE06": {"moments_and_shares": "Hirshfeld's and Voronoi's, in our DFT code", "nearest_atoms_of_the_replaced_atom_Å": {"P": [2.39, 2.39, 2.39, 2.39]}, "by_charge": {"0": {"nearest_atoms_Å": {"P": [2.23, 2.23, 2.26, 2.26]}, "guest_off_its_site_Å": 0.01, "largest_move_of_a_host_atom_Å": 0.15, "the_cell's_moment_μB": 1, "moment_on_the_guest_μB": 0.01, "highest_filled_orbital": {"eV": -0.32, "percent_on_the_guest": 0}, "lowest_empty_orbital": {"eV": 0.05, "percent_on_the_guest": 2}}, "-1": {"nearest_atoms_Å": {"P": [2.24, 2.24, 2.25, 2.25]}, "guest_off_its_site_Å": 0.01, "largest_move_of_a_host_atom_Å": 0.15, "the_cell's_moment_μB": 0, "highest_filled_orbital": {"eV": -0.27, "percent_on_the_guest": 2}, "lowest_empty_orbital": {"eV": 2.61, "percent_on_the_guest": 2}}}}, "DD-RSH-CAM": {"moments_and_shares": "Hirshfeld's and Voronoi's, in our DFT code", "nearest_atoms_of_the_replaced_atom_Å": {"P": [2.39, 2.39, 2.39, 2.39]}, "by_charge": {"0": {"is_settled": false, "nearest_atoms_Å": {"P": [2.22, 2.23, 2.25, 2.25]}, "guest_off_its_site_Å": 0.01, "largest_move_of_a_host_atom_Å": 0.16, "the_cell's_moment_μB": 1, "moment_on_the_guest_μB": 0.01, "highest_filled_orbital": {"eV": -0.31, "percent_on_the_guest": 0}, "lowest_empty_orbital": {"eV": 0.26, "percent_on_the_guest": 2}}, "-1": {"is_settled": false, "no_atom_moved_in_this_functional": true, "nearest_atoms_Å": {"P": [2.23, 2.23, 2.23, 2.24]}, "guest_off_its_site_Å": 0.01, "largest_move_of_a_host_atom_Å": 0.16, "the_cell's_moment_μB": 0, "highest_filled_orbital": {"eV": -0.27, "percent_on_the_guest": 2}, "lowest_empty_orbital": {"eV": 2.73, "percent_on_the_guest": 2}}}}}, "structure": {"host": {"relaxed_in": "r²SCAN", "relaxed_by": "our DFT code", "cell": {"a": 4.016, "c": 5.694}, "sites": [["In", "1a", 0, 0, 0], ["Al", "1c", 0.5, 0.5, 0.5], ["P", "2g", 0, 0.5, 0.2724]], "starting_structure": "a calculated one, made by putting other elements into a structure from the Materials Project or the Crystallography Open Database and relaxing it with the learned potential PET-OMat"}, "defect_in_r²SCAN": {"supercell_vectors_Å": [[-4.016, -8.033, -5.694], [4.016, -8.033, 5.694], [-8.033, 4.016, 5.694]], "the_16_nearest_atoms_from_the_guest_by_charge_Å": {"0": [["P", 1.9, 0.0, -1.17], ["P", -1.9, 0.0, -1.18], ["P", -0.01, -1.9, 1.21], ["P", -0.01, 1.9, 1.21], ["In", 1.96, -2.0, 2.79], ["In", 1.96, 2.0, 2.8], ["In", 2.01, 1.96, -2.8], ["In", 2.01, -1.96, -2.8], ["In", -2.0, -1.96, -2.82], ["In", -1.97, -2.0, 2.82], ["In", -2.0, 1.97, -2.82], ["Al", 0.01, 3.97, 0.02], ["Al", 0.0, -3.97, 0.01], ["Al", -3.98, 0.01, 0.01], ["In", -1.97, 2.0, 2.82], ["Al", 3.98, -0.01, -0.01]], "-1": [["P", 0.0, -1.89, 1.18], ["P", 0.0, 1.89, 1.19], ["P", -1.88, 0.01, -1.21], ["P", 1.88, 0.0, -1.21], ["In", -1.95, -2.0, 2.79], ["In", 1.95, -2.0, 2.79], ["In", -1.95, 2.01, 2.79], ["In", 1.95, 2.01, 2.79], ["In", -2.0, -1.95, -2.8], ["Al", -3.96, 0.01, -0.02], ["Al", 3.96, 0.0, -0.04], ["In", -2.0, 1.97, -2.8], ["In", 2.0, 1.96, -2.81], ["Al", -0.01, -3.97, 0.01], ["In", 2.01, -1.96, -2.81], ["Al", 0.0, 3.98, 0.01]]}}}, "notes": {"on all the methods": ["Charges from +1 to −1 were calculated, in a supercell of 48 atoms whose images lie 10.6 Å apart. There, at one mean-value k-point, away from Γ, VASP relaxed 34 defect structures with PBEsol, and then, with r²SCAN, the best at each charge that the defect held. A relaxation stops, often at its first step in the second functional, once it is predicted to gain under 4 meV more in the first or 8 meV in the second (16 after its first step), and that gain is counted. One that runs out of steps may have up to 50 meV left. The size correction (after Kumagai and Oba) uses a static permittivity of 10.9 to 11.0 by axis. Of the structures in PBEsol, 20 began from random distortions, at charges of +1, 0 and −1. Where PBEsol left other forms near the best there, the lowest few were relaxed in r²SCAN too. Last, one in PBEsol began from the best structure of a nearby charge. That stage, with its finds carried to nearby charges, lowered the first supercell's own state by 0.20 eV at +1.", "Every value leaves out spin–orbit coupling, which in r²SCAN narrows the host's gap by 0.05 eV (3%).", "The host was relaxed with its symmetry kept. On a coarser k-mesh that both codes took, VASP's gap with the supercell's PAW files differs from our DFT code's in HSE06 by +0.003 eV (+0.1%), and in DD-RSH-CAM by +0.011 eV (+0.5%).", "DD-RSH-CAM's share of exact exchange comes from the electronic permittivity in r²SCAN, and wasn't made self-consistent. Fitted to the screening in the random-phase approximation on r²SCAN's bands, its inverse range is 1.22 Å⁻¹.", "The search can still miss a lower structure. In 91 settled defects of a random sample, twelve further random starting structures at each charge that they held lowered the least energy at some Fermi level by over 0.1 eV in 11, in r²SCAN's first supercell. The median of those falls was 0.4 eV (17% of the gap), and the largest 1.9 eV. Counting unstable charges too, 27 of 424 states fell by over 0.1 eV. This record's values include no such further random structures.", "At a charge of +1, the stage with random starts replaced the search's earlier state, for a gain of under 0.5 eV. That earlier state didn't go on to any larger supercell or hybrid, where it could be the lower. ", "To scale any error here, 0.1 eV is 4.4% of this crystal's gap in HSE06. The tests and other runs of ours that the methods' notes cite mostly used earlier builds of the programs."], "on r²SCAN": ["Aligned by the mean electrostatic potential, HSE06's valence-band top lies 0.27 eV below r²SCAN's, and its conduction-band bottom 0.08 eV above r²SCAN's, whose gap is 1.92 eV with the supercell's settings. Unless it is said below, a deep level stays put while those edges move, so its depth changes by that edge's shift.", "With r²SCAN, VASP also relaxed the states that are stable or nearly so in a larger supercell, of 96 atoms whose images lie 13.9 Å apart, and corrected them likewise. That changed their energies by +0.23 eV at +1, −0.20 eV at 0 and −0.02 eV at −1. The results include those changes, while the structures are the first cell's. Any other charge takes the change of the nearest one that was repeated. Counting from the valence-band top, the first cell alone gave (0/−1) shallow, about 0.057 eV from the valence-band top by a hydrogen-like model.", "No positive state was found to be stable in the gap (though the crossing (+1/0) lies only 0.50 eV inside the valence band). At a charge of 0 the hole has a wide orbital made of the band's own states, so that hole's energy is counted from the valence-band top, and moves with it from r²SCAN to HSE06.", "At a charge of −1, it has 4 P at 2.23 Å, where Al had 4 P at 2.39 Å. At a charge of 0, with one unpaired electron and 57% of the atoms' spin on seven P, it has 4 P at 2.24 Å, where Al had 4 P at 2.39 Å.", "At a charge of +1 it or the atoms near it can rearrange, but the best such structure that was found misses being stable by 0.50 eV where it comes nearest: it has 4 P at 2.14 to 2.27 Å, where Al had 4 P at 2.39 Å, and lies 0.4 Å off the site, and 2 P atoms have moved 0.7 to 0.8 Å towards the defect's site, and two P have formed a bond of 2.32 Å.", "These energies put the crystal 14 meV per atom above its competing phases of other formulas, which is within the functional's error, so it is taken as level with them, which narrows the chemical potentials' range or fixes them.", "With the Fermi level less than 0.92 eV below the conduction-band bottom its energy is below zero, so it would form until it had pushed the Fermi level back.", "The level (0/−1) is probably shallow, since nearly all of its depth is the correction for the cell's size.", "The chemical potentials rest on energies at 0 K in r²SCAN, by our DFT code, of the elements, the host and any competing phases, each relaxed within its symmetry and searched for lower magnetic states in small cells. Those phases were picked from lists of known and predicted crystals by earlier calculations and learned potentials' estimates, so one may have been missed. Unmeasured cells that seem to be only the host with a little of the guest weren't counted.", "Only the nearest neighbours are listed, so longer bonds may be left out."], "on HSE06": ["Our DFT code then relaxed the perfect cell and three of the defect's structures in HSE06, on the same lattice. The perfect cell's atoms hardly moved. The valence-band top and the gap of 2.27 eV are HSE06's by our DFT code for the crystal's own cell, whose atoms were relaxed likewise, but on a k-mesh and with its symmetry kept. That hardly changed the gap.", "A carrier is widely spread in the hybrid. In so small a cell such a hole's exchange with itself and the size correction tend to make its level too deep, and it may really be shallow.", "At each structure's end our DFT code searched for a lower electronic state, with the net spin free. The atoms were held in that search, so it can miss a state that is lower only once they have moved. For the states that count it found none more than 0.03 eV lower.", "With r²SCAN, VASP also relaxed the states that are stable or nearly so in a larger supercell, of 96 atoms whose images lie 13.9 Å apart, and corrected them likewise. That changed their energies by +0.23 eV at +1, −0.20 eV at 0 and −0.02 eV at −1. HSE06 wasn't run in that cell, and its energies at those charges are given the same changes. Any other charge takes the change of the nearest one that was repeated.", "As the Fermi level rises through the gap, the defect's charge goes from 0 to −1. (0/−1) lies 0.20 eV above the valence-band top and 2.07 eV below the conduction-band bottom. No positive state was found to be stable in the gap.", "Counting from the valence-band top, the study from r²SCAN's energies, in the same gap, has (0/−1) at 0.10 eV.", "At a charge of −1, it has 4 P at 2.24 Å, where Al had 4 P at 2.39 Å. At a charge of 0, with one unpaired electron and 51% of the atoms' spin on four P, it has 4 P at 2.23 to 2.26 Å, where Al had 4 P at 2.39 Å.", "At a charge of +1 it can rearrange, but the best such structure that was found misses being stable by 0.58 eV where it comes nearest: it has 4 P at 2.15 to 2.26 Å, where Al had 4 P at 2.39 Å, and lies 0.4 Å off the site, and 2 P atoms have moved 0.7 to 0.8 Å towards the defect's site, and two P have formed a bond of 2.31 Å.", "The defect's own relaxation in HSE06 gained 0.02 eV at +1, 0.02 eV at 0 and 0.01 eV at −1. At a charge of 0 a carrier has a wide orbital, which in so small a cell gains up to 0.12 eV too much by exchange with itself, so it may be bound that much less.", "The following capture's numbers are only for information, and aren't settled, since a carrier has a wide orbital, which so small a cell confines. At a charge of 0 the defect can capture an electron from the conduction-band bottom, which frees 2.07 eV. The atoms then move, by 1.0 amu^½ Å in mass-weighted distance, and give 0.12 eV to phonons, so the emission peaks at 1.95 eV. Of that relaxation, 0.05 eV is the correction for the cell's size, mostly for the ions' polarisation beyond it. The motion and its forces are only those within the cell. They relax too little within the cell for the phonons' energy to be told from noise, but by a classical estimate the band is 0.18 eV wide at half its height at 300 K. As it came, that energy is 37 meV, for a Huang–Rhys factor of 3.2, which is only for information. The two states' parabolas cross 8.0 eV up, which is the classical barrier to capture without light. Any error in HSE06's gap passes into these energies.", "Only the nearest neighbours are listed, so longer bonds may be left out."], "on DD-RSH-CAM": ["Our DFT code then relaxed the perfect cell and three of the defect's structures in DD-RSH-CAM, on the same lattice. The perfect cell's atoms moved by up to 0.01 Å, which gained 0.00 eV, and the defect's structures were given the same moves beforehand. The valence-band top and the gap of 2.38 eV are DD-RSH-CAM's by our DFT code for the crystal's own cell, whose atoms were relaxed likewise, but on a k-mesh and with its symmetry kept. That hardly changed the gap. DD-RSH-CAM's share of exact exchange falls from 100% at short range to 12% at long range, which is the inverse of the crystal's electronic permittivity, and is half way between at 0.4 Å.", "At each structure's end our DFT code searched for a lower electronic state, with the net spin free. The atoms were held in that search, so it can miss a state that is lower only once they have moved. For the states that count it found none more than 0.03 eV lower.", "With r²SCAN, VASP also relaxed the states that are stable or nearly so in a larger supercell, of 96 atoms whose images lie 13.9 Å apart, and corrected them likewise. That changed their energies by +0.23 eV at +1, −0.20 eV at 0 and −0.02 eV at −1. DD-RSH-CAM wasn't run in that cell, and its energies at those charges are given the same changes. Any other charge takes the change of the nearest one that was repeated.", "Its levels in DD-RSH-CAM aren't settled, since at a charge of 0 a carrier has a wide orbital, which in so small a cell gains up to 0.2 eV too much by exchange with itself.", "Counting from the valence-band top, the study from r²SCAN's energies, in HSE06's gap of 2.3 eV, has (0/−1) at 0.10 eV. That puts (0/−1) 2.17 eV below HSE06's conduction-band bottom.", "These further numbers aren't settled. By DD-RSH-CAM's own states, at +1, 0 and −1, (0/−1) lies 0.31 eV above the valence-band top. The energy of so spread a hole depends on the cell. At its one k-point, the perfect crystal's highest filled level lies 0.41 eV below the valence-band top, and the hole gains up to 0.21 eV by exchange with itself."]}, "run_times": ["HSE06 single point, with a search for lower states, in our DFT code, 2 runs (48 atoms): 66 to 67 s each on 8 vCPUs (AMD EPYC, Intel Xeon).", "HSE06 relaxation, with a search for lower states, in our DFT code, 4 runs (48 atoms): 31 to 302 s each on 8 vCPUs (AMD EPYC, Intel Xeon).", "HSE06 band edges of the host in our DFT code (4 atoms): 3 s on 16 vCPUs (AMD EPYC).", "HSE06 relaxation of the host's own cell in our DFT code (4 atoms): 10 s on 8 vCPUs (Intel Xeon).", "HSE06 band edges of the host in our DFT code (4 atoms): 5 s on 8 vCPUs (AMD EPYC).", "DD-RSH-CAM single point, with a search for lower states, in our DFT code (48 atoms): 85 s on 8 vCPUs (AMD EPYC).", "DD-RSH-CAM relaxation, with a search for lower states, in our DFT code, 4 runs (48 atoms): 56 to 441 s each on 8 vCPUs (AMD EPYC, Intel Xeon).", "DD-RSH-CAM band edges of the host in our DFT code (4 atoms): 5 s on 16 vCPUs (AMD EPYC).", "DD-RSH-CAM relaxation of the host's own cell in our DFT code (4 atoms): 28 s on 8 vCPUs (Intel Xeon).", "DD-RSH-CAM band edges of the host in our DFT code (4 atoms): 12 s on 8 vCPUs (Intel Xeon).", "HSE06 single point of a reference in our DFT code, 2 runs (1 to 2 atoms): 11 to 12 s each on 8 vCPUs (AMD EPYC).", "r²SCAN single point, with a search for lower states, in our DFT code, 3 runs (48 atoms): 45 to 241 s each on 8 vCPUs (Intel Xeon).", "r²SCAN single point of a reference in our DFT code, 2 runs (1 to 2 atoms): 3 to 7 s each on 8 vCPUs (AMD EPYC, Intel Xeon)."]}